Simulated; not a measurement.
{"formula": "C9H10BrNO4S", "space_group": "P-1", "property": "orbital make-up of the electronic states", "method": {"name": "r²SCAN+rVV10, with Löwdin's projections of the states", "program": "our DFT code", "known_error": "In our tests on 61 crystals, our DFT code and VASP agreed within 0.05 eV on a centre and 1 point on a share nine times in ten, but another choice of orbitals often changes a share by 10 to 60% of itself, and typically moves a centre by 0.1 eV, or by 0.3 for an early metal's d and 0.7 for a metal's p."}, "notes": ["Our DFT code projects the states on free atoms' orbitals, made orthogonal by Löwdin's method, and our own script averages over energy, so counts and shares are approximate.", "A shell's centre is the mean energy of the middle 80% of its filled states, over all its element's atoms, and its marks are the means around their 10% and 90% points. Its count includes its share of the bonds, so a formally empty shell has one too.", "Energies are from the valence-band top, and states are counted down to −12 eV. A shell may have gaps between its marks, so its centre is a mean and needn't be a level. Weight in a distant band can pull a mark far out, and the centre too.", "The shares of the highest filled and the lowest empty state are means over any states that are degenerate with them. Those within 0.3 eV can differ, since a flatter band nearby can outweigh that state.", "The rest of the states lies in shells that aren't named, such as most elements' outer s, or in no orbital, as between the atoms.", "These states are calculated without spin–orbit coupling, which would split Br 4p.", "The remaining notes are on the crystal's structure and ground state.", "In a crystal of molecules, the gap in r²SCAN+rVV10 was typically 35 to 45% narrower than by G₀W₀ in our tests."], "caution": "Some of these results are doubtful; see the notes after them.", "structure": {"cell": {"a": 5.954, "b": 6.741, "c": 13.806, "alpha": 85.89, "beta": 80.3, "gamma": 84.91}, "sites": [["C", "2i", 0.0281, 0.1711, 0.1416], ["C", "2i", 0.0599, 0.8433, 0.2208], ["C", "2i", 0.137, 0.0336, 0.2014], ["C", "2i", 0.1226, 0.2125, 0.8194], ["C", "2i", 0.158, 0.8848, 0.8957], ["C", "2i", 0.1853, 0.3301, 0.5612], ["C", "2i", 0.2344, 0.0745, 0.8781], ["C", "2i", 0.299, 0.2287, 0.4702], ["C", "2i", 0.3707, 0.7844, 0.6511], ["H", "2i", 0.0846, 0.3201, 0.1268], ["H", "2i", 0.0824, 0.8566, 0.4353], ["H", "2i", 0.1792, 0.3614, 0.8044], ["H", "2i", 0.1927, 0.4905, 0.5462], ["H", "2i", 0.2773, 0.0755, 0.2343], ["H", "2i", 0.1939, 0.7546, 0.6519], ["H", "2i", 0.2885, 0.2862, 0.6192], ["H", "2i", 0.3791, 0.1144, 0.9086], ["H", "2i", 0.3895, 0.9437, 0.6515], ["H", "2i", 0.436, 0.7064, 0.7138], ["O", "2i", 0.1396, 0.4765, 0.2856], ["O", "2i", 0.2173, 0.1013, 0.4324], ["O", "2i", 0.4173, 0.7247, 0.3002], ["O", "2i", 0.5026, 0.2955, 0.438], ["N", "2i", 0.0509, 0.7211, 0.4137], ["S", "2i", 0.1861, 0.6754, 0.3038], ["Br", "2i", 0.3178, 0.6913, 0.9711]], "relaxed_in": "r²SCAN+rVV10", "starting_structure": "a measured one from the Crystallography Open Database"}, "values": {"filled_shells": {"C 2p": {"electrons_per_atom": 2.7, "centre_eV": -4.82, "lower_mark_eV": -9.0, "upper_mark_eV": -1.1}, "H 1s": {"electrons_per_atom": 0.6, "centre_eV": -5.44, "lower_mark_eV": -9.4, "upper_mark_eV": -2.5}, "O 2p": {"electrons_per_atom": 4.6, "centre_eV": -3.47, "lower_mark_eV": -7.2, "upper_mark_eV": -1.4}, "N 2p": {"electrons_per_atom": 3.8, "centre_eV": -4.43, "lower_mark_eV": -9.1, "upper_mark_eV": -0.5}, "S 3p": {"electrons_per_atom": 1.5, "centre_eV": -6.99, "lower_mark_eV": -10.1, "upper_mark_eV": -4.0}, "Br 4p": {"electrons_per_atom": 5.0, "centre_eV": -2.14, "lower_mark_eV": -5.3, "upper_mark_eV": -0.7}}, "shares_within_0.3_eV_of_the_valence_band_top_percent": {"C 2p": 50, "Br 4p": 24, "N 2p": 18, "O 2p": 3, "H 1s": 2, "the rest": 2}, "shares_within_0.3_eV_of_the_conduction_band_bottom_percent": {"C 2p": 79, "Br 4p": 3, "S 3p": 3, "N 2p": 3, "O 2p": 2, "H 1s": 1, "the rest": 9}, "shares_of_the_highest_filled_state_percent": {"C 2p": 46, "N 2p": 22, "Br 4p": 22, "O 2p": 5, "H 1s": 3, "the rest": 2}, "shares_of_the_lowest_empty_state_percent": {"C 2p": 82, "S 3p": 3, "O 2p": 2, "N 2p": 2, "Br 4p": 2, "H 1s": 1, "the rest": 8}}, "ground_state": {"method": "r²SCAN+rVV10", "program": "our DFT code", "energy_above_hull_meV_per_atom": 276, "magnetic_order": "none"}, "notes_on_the_results": {"notes": ["What a shell has below the lowest energy that is counted, as in the 2s bands of N, O and F, is left out, so its count can be short. That limit may run through a band here, so the marks and centres of S 3p may depend on it.", "The remaining notes are on the crystal's structure and ground state.", "Its volume ends 6% smaller than in the measured structure from which it began. The calculation leaves out thermal and zero-point expansion."]}, "run_times": {"this_property": ["Our DFT code, r²SCAN+rVV10 single point with density of states (52 atoms, 60 k-points, 360-point k-mesh for the density of states): 91 s on 16 vCPUs (AMD EPYC)."]}}